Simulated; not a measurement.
{"formula": "Ti3GaC", "space_group": "Cmcm", "property": "optical response and colour of a metal", "method": {"name": "r²SCAN", "program": "dft", "known_error": "In our tests on 21 metals, its reflectance near 633 nm missed the measured one by 4 percentage points in the median, but by 19 to 28 in copper, TiN and AuAl₂, and in an earlier test by 38 in VN."}, "notes": ["The spectrum is that of independent particles, without local fields or spin–orbit coupling. The free electrons' damping isn't calculated, but taken as 0.1 eV. The transitions between bands are smeared by 0.1 eV, and their lifetimes, which would smooth peaks and dips, are left out.", "A reflectance is a flat surface's at normal incidence, and the colour is that of its mirror reflection in daylight. They and ε are means over polarisations. The film is free-standing and has that mean ε, and the sunlight is AM1.5G. The sphere is far smaller than the wavelength, and a value for a range is a mean over photon energy.", "The lowest plasmon is taken as the first energy at which ε₁ rises through zero with an ε₂ under 2, or under 5 if that zero is sharp. The strongest peak of energy loss can lie far higher. Over 8 eV ε₁ often grazes zero, so the plasmon can be many eV wide, and another zero could have counted. Its energy hasn't been tested against measurement."], "structure": {"cell": {"a": 3.132, "b": 10.676, "c": 8.406}, "sites": [["Ti", "4c", 0, 0.0394, 0.25], ["Ti", "8f", 0, 0.3723, 0.0406], ["Ga", "4c", 0, 0.7489, 0.25], ["C", "4a", 0, 0, 0]], "relaxed_in": "r²SCAN", "starting_structure": "a calculated one from the Open Quantum Materials Database"}, "values": {"unscreened_plasma_energy_of_free_electrons_eV": 3.79, "least_unscreened_plasma_energy_over_polarisations_eV": 2.36, "polarisation_of_plasmon_and_onset": "along a", "lowest_plasmon_eV": 18.12, "interband_onset_eV": null, "reflectance_percent": {"450 nm": 45, "550 nm": 48, "633 nm": 49, "650 nm": 49}, "permittivity_at_633_nm": {"ε1": 5.0, "ε2": 19}, "interband_ε2": {"0.5 eV": 30, "0.75 eV": 16, "1 eV": 14, "1.25 eV": 18, "1.5 eV": 20, "2 eV": 19, "3 eV": 14, "5 eV": 11}, "colour_CIELAB": {"L*": 75, "a*": -2, "b*": 3, "C*": 4}, "sunlight_absorbed_by_an_opaque_piece_percent": 49, "daylight_through_a_10_nm_film_percent": 25, "width_of_hyperbolic_range_eV": 0.0, "absorption_of_a_small_sphere_in_water_um2_per_um3": {"400 to 700 nm": 14, "700 to 1350 nm": 5.6}, "mean_interband_ε2_from_800_to_2500_nm": 18}, "ground_state": {"method": "r²SCAN", "program": "dft", "energy_above_hull_meV_per_atom": 0, "magnetic_order": "none"}, "notes_on_the_results": {"notes": ["The free electrons' plasma energy is 3.79 eV (5.3 along a, 2.4 along b and 3.1 along c). The plasmon is given for light polarised along a, where the crystal conducts best. That polarisation's ε₁ first rises through zero at 1.54 eV, but with an ε₂ of 15 that is too damped to count as a plasmon. The lowest zero that is sharp, or has little loss, is the plasmon at 18.12 eV.", "Up to 8 eV, the mean ε₂ of the transitions between bands has a local peak of 22 at 1.7 eV. For light polarised along a, the ε₂ of the transitions between bands is already over 1 at 0.3 eV, the lowest energy that is looked at, so no onset is given. A clear window, in which it stays under 1 just above the plasmon, is looked for only where the plasmon lies under 5 eV.", "At 633 nm, depending on the polarisation, it reflects 42% along a, 52% along b and 52% along c, a contrast of 10 points.", "The absorption of a small sphere of it in water has no strong, clear peak between 0.5 and 5 eV, but rises to 42 μm² per μm³ by 5 eV. The sphere's plasmon needs ε₁ near −3.5 and a small ε₂.", "From 0.67 eV to 1.53 eV, ε₁ is negative for one polarisation and positive for another, and that is the widest of several such stretches. But to count as hyperbolic it has to be larger in size than ε₂ in both, and no such range is 0.05 eV wide. Within that stretch it comes nearest at 0.98 eV, where ε is −14 + 14i along a, 15 + 15i along b and 9.1 + 16i along c."]}, "run_times": {"this_property": ["r²SCAN single point with independent-particle optics (10 atoms, 432 k-points, 74 empty bands): 24 min on 4 vCPUs (Intel Xeon)."]}}